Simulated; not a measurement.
{"formula": "Y2CoZn3", "space_group": "Cm", "property": "plasma frequency and Fermi velocity", "method": {"name": "r²SCAN", "program": "The DFT code and BoltzTraP2 26.3.1", "known_error": "In our tests on 28 metals, its plasma frequencies missed the measured ones by 13% in the median and were mostly too high, most of all in the magnets Fe and FeSn, at 1.7 and 2.6 times the measured."}, "notes": ["BoltzTraP2 interpolated the bands from 1876 irreducible k-points. The sums over the Fermi surface are at 300 K, without spin–orbit coupling. The plasma frequency is Drude's, unscreened. All electrons are taken to have one mean free path λ, which isn't calculated. Correlations that make electrons heavier are left out.", "These are the figures of the magnetic order that is given, and can change much with that order.", "The remaining notes are on the crystal's structure and ground state.", "r²SCAN puts the magnetic metals Cr, Fe and Co too low in energy beside many of their compounds, so one that has been made can seem unstable, most of all where that element is among its competing phases.", "r²SCAN can give a metal moments that are too large, or that the real one lacks, and can choose the wrong order."], "values": {"plasma_frequency_eV": 2.6, "rms_fermi_velocity_1e5_m_per_s": 3.05, "resistivity_times_mean_free_path_1e-16_ohm_m2": 24.3, "lowest_plasma_frequency_eV": 1.95, "highest_plasma_frequency_eV": 3.38, "resistivity_times_mean_free_path_along_best_axis_1e-16_ohm_m2": 15.4, "resistivity_times_mean_free_path_along_worst_axis_1e-16_ohm_m2": 38.7}, "structure": {"cell": {"a": 10.172, "b": 4.331, "c": 7.073, "beta": 132.58}, "sites": [["Y", "2a", 0, 0, 0], ["Y", "2a", 0.0818, 0, 0.5856], ["Co", "2a", 0.384, 0, 0.5977], ["Zn", "2a", 0.3775, 0, 0.1832], ["Zn", "2a", 0.7061, 0, 0.0095], ["Zn", "2a", 0.7124, 0, 0.4111]], "relaxed_in": "r²SCAN", "starting_structure": "a calculated one from the Alexandria database"}, "ground_state": {"method": "r²SCAN", "program": "dft", "energy_above_hull_meV_per_atom": 89, "magnetic_order": "antiferromagnetic"}, "notes_on_the_results": {"notes": ["The plasma frequency is 3.38 eV along b, 2.24 at 18° from a and 1.95 at 18° from the normal to the ab plane, with a root mean square of 2.60. On their own k-mesh, these sums have 0.53 states per eV and atom at the Fermi level.", "The resistivity times λ is 15.4 × 10⁻¹⁶ Ω m² along b, 30.5 at 10° from a and 38.7 at 10° from the normal to the ab plane, with a harmonic mean of 24.3."]}, "run_times": {"this_property": ["r²SCAN single point with band energies, 9 runs (12 atoms, 384 k-points, spin-polarised): from 64 s (bands at 112 k-points) to 2.4 min (bands at 320 k-points) on 16 vCPUs (AMD EPYC), summing to 15 min.", "BoltzTraP2, band interpolation and Boltzmann transport, 4 runs (12 atoms, 16 bands): from 5 s (112 irreducible k-points) to 17 s (1,876 irreducible k-points) on 4 vCPUs (Intel Xeon), summing to 33 s.", "Together these used 4.0 vCPU-hours."]}}